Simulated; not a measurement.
{"formula": "BeSnSb2", "space_group": "I-42d", "property": "Seebeck coefficient against doping and temperature", "of": {"carriers": "holes"}, "method": {"name": "Boltzmann equation at a constant relaxation time, on HSE06's bands with spin–orbit coupling, as our own script fitted them to its levels and r²SCAN's", "program": "The DFT code and BoltzTraP2 26.3.1", "known_error": "In our tests on five undoped semimetals at 300 K, it had the wrong sign in two, and missed the measured coefficients by 8 to 79 μV/K, while it gave another, Fe₂VAl, a false gap of about 1 eV. In later tests with the DFT code on ScAs and WSi₂, whose bands overlap by over 1 eV, it had the right signs, and missed their small coefficients by up to 7 μV/K. In our tests on 16 doped crystals with gaps under 1 eV in r²SCAN, it missed 66 measured coefficients by 20 μV/K in the median, and nine in ten by under 70."}, "notes": ["BoltzTraP2 interpolated the bands from 209 k-points that symmetry leaves distinct, and misses further points near the edges by about 2 meV.", "The undoped values hang on the gap, and the coefficient above all on the assumption that electrons and holes have the same relaxation time. At 300 K they hold only for a perfect crystal, since a real one's defects can outnumber so few carriers.", "Each mass is that of one parabolic band with as many holes and the same conductivity or Seebeck coefficient. Those are of the holes alone, and count the undoped crystal's own among them.", "The values without an axis are for grains of all orientations side by side.", "While one sign of carrier conducts, the coefficient depends on how the relaxation time changes with energy, and not on its length. The second set of values has scattering in proportion to the density of states, which in doped crystals missed measurements by more, nearly always falling short, and sometimes had the wrong sign.", "Doping only moves the Fermi level in the static crystal's bands, which is crude at 10²¹ per cm³. Phonon drag and polarons are left out, and whether the crystal can be so doped or so heated isn't calculated.", "The remaining notes are on the crystal's structure and ground state.", "With spin–orbit coupling a gap in r²SCAN+rVV10 is usually too narrow, so it needn't be nearer the real one than the gap without."], "caution": "Some of these results are doubtful; see the notes after them.", "values": {"net_doping_per_cm3": [1e+18, 1e+19, 1e+20, 1e+21], "seebeck_coefficient_microvolt_per_K": {"300 K": [346, 186, 66, null], "600 K": [302, 282, 125, null], "900 K": [58, 260, 173, null]}, "seebeck_coefficient_with_scattering_by_density_of_states_microvolt_per_K": {"300 K": [232, 95, 31, null], "600 K": [275, 189, 66, null], "900 K": [108, 202, 100, null]}, "seebeck_coefficient_by_axis_microvolt_per_K": {"a": {"300 K": [341, 183, 66, null], "600 K": [262, 280, 125, null], "900 K": [-2, 238, 172, null]}, "c": {"300 K": [360, 191, 66, null], "600 K": [404, 286, 125, null], "900 K": [263, 314, 174, null]}}, "conductivity_over_relaxation_time_1e18_per_ohm_m_s": {"300 K": [0.11, 1.0, 9.1, null], "600 K": [0.14, 0.95, 8.7, null], "900 K": [0.64, 1.1, 8.3, null]}, "conductivity_over_relaxation_time_by_axis_1e18_per_ohm_m_s": {"a": {"300 K": [0.11, 1.0, 9.4, null], "600 K": [0.15, 0.98, 9.0, null], "900 K": [0.75, 1.2, 8.6, null]}, "c": {"300 K": [0.094, 0.92, 8.6, null], "600 K": [0.12, 0.89, 8.2, null], "900 K": [0.43, 0.96, 7.8, null]}}, "undoped_seebeck_coefficient_microvolt_per_K": {"300 K": 20, "600 K": 11, "900 K": 12}, "undoped_seebeck_coefficient_with_scattering_by_density_of_states_microvolt_per_K": {"300 K": 343, "600 K": 123, "900 K": 79}, "undoped_seebeck_coefficient_by_axis_microvolt_per_K": {"a": {"300 K": -72, "600 K": -62, "900 K": -49}, "c": {"300 K": 365, "600 K": 282, "900 K": 237}}, "undoped_conductivity_over_relaxation_time_1e18_per_ohm_m_s": {"300 K": 0.00083, "600 K": 0.097, "900 K": 0.63}, "undoped_conductivity_over_relaxation_time_by_axis_1e18_per_ohm_m_s": {"a": {"300 K": 0.00099, "600 K": 0.11, "900 K": 0.75}, "c": {"300 K": 0.00053, "600 K": 0.061, "900 K": 0.4}}, "undoped_carriers_of_each_sign_per_cm3": {"300 K": 4000000000000000.0, "600 K": 5.3e+17, "900 K": 3.8e+18}, "fermi_level_below_the_valence_band_top_eV": {"300 K": [-0.03, 0.05, 0.19, null], "600 K": [-0.12, 0.0, 0.17, null], "900 K": [-0.15, -0.07, 0.14, null]}, "conductivity_mass_in_electron_masses": {"300 K": [0.26, 0.28, 0.31, null], "600 K": [0.29, 0.3, 0.32, null], "900 K": [0.32, 0.32, 0.34, null]}, "seebeck_mass_in_electron_masses": {"300 K": [0.32, 0.39, 0.49, null], "600 K": [0.43, 0.45, 0.51, null], "900 K": [0.49, 0.5, 0.55, null]}, "highest_power_factor_over_relaxation_time_1e10_W_per_m_K2_s": {"300 K": 4.4, "600 K": 14, "900 K": 30}, "doping_at_that_power_factor_per_cm3": {"300 K": 4e+19, "600 K": 7e+20, "900 K": 8e+20}, "seebeck_coefficient_at_that_power_factor_microvolt_per_K": {"300 K": 110, "600 K": 54, "900 K": 76}, "with_a_coefficient_of_at_least_100_microvolt_per_K": {"highest_power_factor_over_relaxation_time_1e10_W_per_m_K2_s": {"600 K": 14, "900 K": 29}, "doping_at_that_power_factor_per_cm3": {"600 K": 2e+20, "900 K": 4e+20}, "seebeck_coefficient_at_that_power_factor_microvolt_per_K": {"600 K": 103, "900 K": 100}}, "gap_of_these_bands_eV": 0.37}, "structure": {"cell": {"a": 6.054, "c": 12.141}, "sites": [["Be", "4a", 0, 0, 0], ["Sn", "4b", 0, 0, 0.5], ["Sb", "8d", 0.1978, 0.25, 0.125]], "relaxed_in": "r²SCAN+rVV10", "starting_structure": "a calculated one, made by putting other elements into a structure from the Materials Project or the Crystallography Open Database and relaxing it with the learned potential PET-OMat"}, "ground_state": {"method": "r²SCAN+rVV10", "program": "dft", "energy_above_hull_meV_per_atom": 0, "magnetic_order": "none"}, "notes_on_the_results": {"notes": ["The bands are r²SCAN's, corrected by a fit to HSE06's own levels at 51 k-points. Near the edges the fit misses a point that is left out of it by about 3 meV, on average.", "The bands have a gap of 0.37 eV, against a gap of 0.06 eV in r²SCAN with spin–orbit coupling. HSE06 was made self-consistent on a thin k-mesh, which can widen a narrow gap by about 0.05 eV.", "Within 0.3 eV of their top, the valence bands have maxima at Γ (one valley) and at Γ (one valley, 0.07 eV lower).", "The undoped crystal's own electrons and holes change the coefficient by 10 μV/K or more up to 10¹⁸ per cm³ at 600 K and up to 10¹⁹ at 900 K, and the second set's often at heavier doping and lower temperature too. Those values hang on the gap, and on giving electrons and holes the same relaxation time.", "A null Seebeck coefficient at one doping is where the Fermi level would lie over 0.5 eV beyond the gap, which wasn't calculated.", "The highest power factor is sought among the dopings of 10¹⁷ to 10²¹ per cm³ that give the coefficient the carriers' own sign, and leave the Fermi level within 0.5 eV of the gap. At 600 and 900 K it is still rising at one of those limits. At 600 and 900 K its coefficient is under 100 μV/K in size, so the carriers' own conduction of heat would leave a poor thermoelectric.", "The remaining notes are on the crystal's structure and ground state.", "In r²SCAN+rVV10, a gap as narrow as this crystal's is often half the real one, or less."]}, "run_times": {"this_property": ["r²SCAN single point, 2 runs (8 atoms): 7 s (75 k-points) and 21 s (200 k-points) on 4 vCPUs (Intel Xeon).", "r²SCAN single point with band energies (8 atoms, 5×5×5 k-mesh, bands at 71 k-points): 8 s on 16 vCPUs (AMD EPYC).", "r²SCAN single point with band energies, 2 runs (8 atoms, 5×5×5 k-mesh): 7 s (bands at 9 k-points) and 15 s (bands at 6 k-points) on 4 vCPUs.", "r²SCAN+SOC single point with band energies, 4 runs (8 atoms, 75 k-points): from 16 s (bands at 27 k-points) to 36 s (bands at 100 k-points) on 16 vCPUs (AMD EPYC), summing to 1.7 min.", "r²SCAN+SOC single point with band energies, 2 runs (8 atoms, 75 k-points, bands at 5 k-points): 28 s each on 4 vCPUs (AMD EPYC).", "Gaussian-process model of a hybrid's correction to the bands, 3 runs: 2 s each on 4 vCPUs (AMD EPYC), summing to 6 s.", "HSE06+SOC single point with band energies, 2 runs (8 atoms, 16 k-points, light settings): 4.4 min (bands at 20 k-points) and 5.3 min (bands at 26 k-points) on 16 vCPUs (AMD EPYC).", "BoltzTraP2, band interpolation and Boltzmann transport (8 atoms, 14 bands, 209 irreducible k-points): 13 s on 4 vCPUs (AMD EPYC).", "BoltzTraP2, band interpolation and search for valleys (8 atoms, 14 bands, 209 irreducible k-points): 10 s on 4 vCPUs (AMD EPYC).", "Together these used 3.2 vCPU-hours."]}}